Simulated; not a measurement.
{"formula": "Na2MnSi2O6", "space_group": "Pnnm", "property": "Bader charges", "method": {"name": "r²SCAN+U (U = 1.7 eV on Mn), with Bader's analysis of the density", "program": "our DFT code", "known_error": "In our tests on over 100 crystals, our DFT code's and VASP's mean charges of an element differed by 0.01 e in the median, and by about 0.3 e at most, in perchlorates, where our DFT code's match a calculation with all the electrons."}, "notes": ["Sites are numbered by element in the order of the structure's list, and are given only where an element's atoms differ by 0.05 e or more.", "A Bader charge is not an oxidation state: in a salt it's usually smaller, and in an alloy it also counts how the atoms share the space.", "Our own script averages the atoms' charges, and gives any maximum of the density on a bond between two like atoms of a non-metal or metalloid to those atoms.", "The remaining notes are on the crystal's structure and ground state.", "In our tests on oxides of divalent Mn or Ni, the gap in r²SCAN with a U was mostly too narrow, by up to 1.8 eV.", "r²SCAN+U can choose the wrong magnetic order, or give one to a crystal that really has none."], "structure": {"cell": {"a": 7.364, "b": 10.315, "c": 10.298}, "sites": [["Na", "2a", 0, 0, 0], ["Na", "2c", 0, 0.5, 0], ["Na", "8h", 0.0217, 0.2376, 0.2647], ["Mn", "2b", 0, 0, 0.5], ["Mn", "4g", 0.2336, 0.7356, 0], ["Si", "4g", 0.2471, 0.218, 0], ["Si", "8h", 0.2197, 0.5044, 0.2722], ["O", "4f", 0, 0.5, 0.2562], ["O", "4g", 0.0577, 0.2949, 0], ["O", "4g", 0.4423, 0.2872, 0], ["O", "8h", 0.2047, 0.0578, 0.3641], ["O", "8h", 0.2131, 0.8692, 0.1663], ["O", "8h", 0.232, 0.1214, 0.126]], "relaxed_in": "r²SCAN+U (U = 1.7 eV on Mn)", "starting_structure": "a calculated one from the Materials Project"}, "values": {"mean_charges_e": {"Na": 0.89, "Mn": 1.57, "Si": 3.32, "O": -1.67}, "charges_of_unlike_sites_e": {"O1": -1.73, "O2": -1.63, "O3": -1.64, "O4": -1.63, "O5": -1.64, "O6": -1.73}, "mean_basin_volumes_Å3": {"Na": 8.0, "Mn": 10.7, "Si": 2.8, "O": 16.3}}, "ground_state": {"method": "r²SCAN+U", "program": "our DFT code", "energy_above_hull_meV_per_atom": 14, "magnetic_order": "antiferromagnetic"}, "run_times": {"this_property": ["Our DFT code, r²SCAN+U single point with Bader charges (66 atoms, 54 k-points, spin-polarised): 3.5 min on 16 vCPUs (Intel Xeon)."]}}